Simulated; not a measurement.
{"formula": "YTaON2", "space_group": "P1", "property": "refractive index and optical absorption", "method": {"name": "r²SCAN by independent particles, moved to HSE06's gap, without excitons, local fields, phonons or spin–orbit coupling", "program": "dft", "known_error": "In our tests on 54 crystals with direct gaps over 1.2 eV, it missed the refractive index measured below the gap by 3% on average, while Abbe numbers were about a quarter too high, and absorption near the edge was often only half the measured."}, "notes": ["The onsets share the error of HSE06's gap. In our tests on 25 oxides of early transition metals to which it gave 2 to 4 eV, HSE06 missed the measured gap, mostly an edge of absorption, by 0.4 eV on average, and was usually too wide.", "The remaining notes are on the crystal's structure and ground state.", "The gap in r²SCAN is typically 20 to 30% too narrow, by our tests."], "values": {"refractive_index_at_long_wavelengths": 2.68, "electronic_permittivity": 7.19, "refractive_index_at_589_nm": 2.86, "refractive_index_at_589_nm_by_polarisation": {"at 41° from b": 2.75, "at 26° from a": 2.87, "at 53° from c": 2.96}, "birefringence_at_long_wavelengths": 0.161, "birefringence_at_589_nm": 0.214, "abbe_number": 11, "onset_of_direct_absorption_at_1_per_μm_eV": 3.1, "onset_above_band_gap_eV": 0.19, "onset_of_direct_absorption_at_10_per_μm_eV": 3.33, "direct_absorption_at_589_nm_per_μm": 0, "efficiency_of_an_ideal_solar_cell_0.5_μm_thick_by_direct_absorption_percent": 3.6}, "structure": {"cell": {"a": 5.502, "b": 9.723, "c": 9.725, "alpha": 71.82, "beta": 90, "gamma": 90.01}, "sites": [["Y", "1a", 0, 0, 0], ["Y", "1a", 0.0026, 0.4986, 0.5035], ["Y", "1a", 0.4644, 0.2557, 0.7421], ["Y", "1a", 0.4731, 0.7609, 0.2452], ["Y", "1a", 0.4958, 0.0633, 0.437], ["Y", "1a", 0.506, 0.5645, 0.9366], ["Y", "1a", 0.9655, 0.3075, 0.1937], ["Y", "1a", 0.9724, 0.8047, 0.6988], ["Ta", "1a", 0.004, 0.4157, 0.8454], ["Ta", "1a", 0.0049, 0.6509, 0.0967], ["Ta", "1a", 0.4647, 0.1511, 0.0895], ["Ta", "1a", 0.4957, 0.4221, 0.334], ["Ta", "1a", 0.5031, 0.6578, 0.5873], ["Ta", "1a", 0.5025, 0.9076, 0.8532], ["Ta", "1a", 0.9617, 0.1513, 0.5873], ["Ta", "1a", 0.9949, 0.8968, 0.3596], ["O", "1a", 0.1743, 0.0446, 0.774], ["O", "1a", 0.2683, 0.2867, 0.5303], ["O", "1a", 0.3648, 0.2646, 0.2446], ["O", "1a", 0.3684, 0.7667, 0.7415], ["O", "1a", 0.6758, 0.3366, 0.9852], ["O", "1a", 0.7688, 0.093, 0.2254], ["O", "1a", 0.8665, 0.3007, 0.7064], ["O", "1a", 0.8666, 0.8097, 0.2005], ["N", "1a", 0.082, 0.0162, 0.4899], ["N", "1a", 0.0848, 0.5175, 0.9878], ["N", "1a", 0.1742, 0.536, 0.2758], ["N", "1a", 0.1738, 0.73, 0.4682], ["N", "1a", 0.1768, 0.2312, 0.9699], ["N", "1a", 0.2716, 0.7918, 0.0202], ["N", "1a", 0.2745, 0.9855, 0.2174], ["N", "1a", 0.2759, 0.4814, 0.7196], ["N", "1a", 0.5826, 0.5486, 0.4547], ["N", "1a", 0.5841, 0.0535, 0.9542], ["N", "1a", 0.6732, 0.838, 0.4714], ["N", "1a", 0.6737, 0.0322, 0.6683], ["N", "1a", 0.6754, 0.5311, 0.1677], ["N", "1a", 0.7739, 0.279, 0.4213], ["N", "1a", 0.773, 0.5824, 0.7276], ["N", "1a", 0.7748, 0.7826, 0.9206]], "relaxed_in": "r²SCAN", "starting_structure": "a calculated one from the Open Quantum Materials Database"}, "ground_state": {"method": "r²SCAN", "program": "dft", "energy_above_hull_meV_per_atom": 3, "magnetic_order": "none"}, "notes_on_the_results": {"notes": ["Every transition is moved up by 0.70 eV, which makes the least direct gap 2.94 eV, as in HSE06. The band gap in HSE06 is 2.90 eV, and without phonons nothing is absorbed between the two.", "The transition across r²SCAN's least direct gap, at Γ, is weak: its Kane energy 2|p|²/m is 0.16 eV, as a mean over polarisations. The first transition at that point whose mean Kane energy is 1 eV or more lies 0.19 eV higher.", "Some polarisation reaches 1 per μm at 3.06 eV, and at 3.14 eV all of them do, a spread of 0.09 eV. The first polarisation lies at 32° from c and the last at 38° from a, 86° apart.", "Up to 10 eV, the mean ε₂, smoothed by 0.1 eV, has a peak of 7.8 at 6.0 eV.", "Sunlight (AM1.5G) offers 2.4 mA/cm² above the band gap of 2.90 eV, of which a film 500 nm thick on a mirror, with no reflection at its front, absorbs 1.5. With only the radiative loss of a perfect absorber with that gap, a film's efficiency would be 3.6%."]}, "run_times": {"this_property": ["HSE06 single point with band energies (40 atoms, 16 k-points, bands at 1 k-point): 35 s on 32 vCPUs (AMD EPYC).", "r²SCAN single point with independent-particle optics (40 atoms, 36 k-points, 18-point k-mesh for the optics, 351 bands, k·p interpolation between the k-points): 74 s on 16 vCPUs (AMD EPYC).", "r²SCAN single point with independent-particle optics (40 atoms, 36 k-points, 1 k-point for the optics, 135 empty bands): 53 s on 16 vCPUs (AMD EPYC).", "Together these used 53 vCPU-minutes."]}}